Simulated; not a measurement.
{"formula": "Cu2NiF9", "space_group": "C2", "property": "infrared spectrum", "method": {"name": "r²SCAN+U (U = 2.4 eV on Ni), from the harmonic vibrations at Γ and the Born charges, with those charges from Berry phases, and with the electronic permittivity in PBEsol+U (U = 7 eV on Cu and 6.2 eV on Ni)", "program": "dft", "known_error": "In our tests of r²SCAN on 200 measured infrared and Raman lines of 41 crystals, half of the frequencies were within 1.6% and nine in ten within 7%, soft ones worst, but no intensity was compared with a measurement; none of those tests was on a magnet."}, "notes": ["By symmetry, the optical modes are 16A + 17B, seen in both Raman and infrared spectra.", "Only a few kinds of bond are examined in naming a mode's motion, so it may also stretch others.", "The lines are at their harmonic, transverse frequencies. Stability away from Γ wasn't calculated. Intensities are areas, averaged over directions and for a mole of the formula as it's written. A relative one has the largest as 100. Brackets give the direction of the field that is absorbed. Only the main shares of the kinetic energy are given.", "The remaining notes are on the crystal's structure and ground state.", "The crystal's structure is within 0.1 Å of space group P321.", "r²SCAN+U can choose the wrong magnetic order, or give one to a crystal that really has none.", "With a U, an order of the d orbitals can distort a crystal far more than it really does."], "caution": "Some of these results are doubtful; see the notes after them.", "values": {"infrared_active_lines": 33, "strongest_line_cm-1": 557, "its_intensity_km_per_mol": 1910, "total_intensity_km_per_mol": 6556, "highest_polar_longitudinal_frequency_cm-1": 646, "lines": [{"frequency_cm-1": 40, "symmetry": "A (∥ b)", "relative_intensity": 0, "raman_active": true, "kinetic_energy": "F 100%"}, {"frequency_cm-1": 49, "symmetry": "A (∥ b)", "relative_intensity": 0, "raman_active": true, "kinetic_energy": "F 99%"}, {"frequency_cm-1": 50, "symmetry": "B (⊥ b)", "relative_intensity": 0, "raman_active": true, "kinetic_energy": "F 98%"}, {"frequency_cm-1": 55, "symmetry": "A (∥ b)", "relative_intensity": 0, "raman_active": true, "kinetic_energy": "F 98%"}, {"frequency_cm-1": 59, "symmetry": "B (⊥ b)", "relative_intensity": 0, "raman_active": true, "kinetic_energy": "F 99%"}, {"frequency_cm-1": 63, "symmetry": "B (⊥ b)", "relative_intensity": 0, "raman_active": true, "kinetic_energy": "F 100%"}, {"frequency_cm-1": 171, "symmetry": "A (∥ b)", "relative_intensity": 0, "raman_active": true, "kinetic_energy": "F 100%"}, {"frequency_cm-1": 176, "symmetry": "A (∥ b)", "relative_intensity": 0, "raman_active": true, "kinetic_energy": "F 100%"}, {"frequency_cm-1": 184, "symmetry": "B (⊥ b)", "relative_intensity": 0, "raman_active": true, "kinetic_energy": "F 100%"}, {"frequency_cm-1": 232, "symmetry": "B (⊥ b)", "relative_intensity": 11, "raman_active": true, "kinetic_energy": "F 75%"}, {"frequency_cm-1": 232, "symmetry": "A (∥ b)", "relative_intensity": 9, "raman_active": true, "kinetic_energy": "F 76%, Ni 16%"}, {"frequency_cm-1": 236, "symmetry": "B (⊥ b)", "relative_intensity": 2, "raman_active": true, "kinetic_energy": "F 89%"}, {"frequency_cm-1": 239, "symmetry": "A (∥ b)", "relative_intensity": 1, "raman_active": true, "kinetic_energy": "F 97%"}, {"frequency_cm-1": 240, "symmetry": "B (⊥ b)", "relative_intensity": 5, "raman_active": true, "kinetic_energy": "F 85%"}, {"frequency_cm-1": 241, "symmetry": "B (⊥ b)", "relative_intensity": 5, "raman_active": true, "kinetic_energy": "F 83%"}, {"frequency_cm-1": 243, "symmetry": "A (∥ b)", "relative_intensity": 4, "raman_active": true, "kinetic_energy": "F 85%"}, {"frequency_cm-1": 246, "symmetry": "B (⊥ b)", "relative_intensity": 5, "raman_active": true, "kinetic_energy": "F 83%, Cu 17%"}, {"frequency_cm-1": 250, "symmetry": "A (∥ b)", "relative_intensity": 0, "raman_active": true, "kinetic_energy": "F 90%"}, {"frequency_cm-1": 291, "symmetry": "B (⊥ b)", "relative_intensity": 0, "raman_active": true, "kinetic_energy": "F 67%, Cu 31%"}, {"frequency_cm-1": 300, "symmetry": "A (∥ b)", "relative_intensity": 0, "raman_active": true, "kinetic_energy": "Ni 48%, Cu 36%, F 17%"}, {"frequency_cm-1": 309, "symmetry": "A (∥ b)", "relative_intensity": 0, "raman_active": true, "kinetic_energy": "Cu 77%, F 17%"}, {"frequency_cm-1": 310, "symmetry": "B (⊥ b)", "relative_intensity": 0, "raman_active": true, "kinetic_energy": "Ni 52%, Cu 26%, F 22%"}, {"frequency_cm-1": 325, "symmetry": "A (∥ b)", "relative_intensity": 0, "raman_active": true, "kinetic_energy": "Cu 81%, F 19%"}, {"frequency_cm-1": 335, "symmetry": "B (⊥ b)", "relative_intensity": 0, "raman_active": true, "kinetic_energy": "Ni 59%, Cu 25%, F 17%"}, {"frequency_cm-1": 353, "symmetry": "B (⊥ b)", "relative_intensity": 2, "raman_active": true, "kinetic_energy": "Cu 58%, F 42%", "motion": "stretches Cu–F"}, {"frequency_cm-1": 487, "symmetry": "A (∥ b)", "relative_intensity": 2, "raman_active": true, "kinetic_energy": "F 89%", "motion": "stretches Cu–F and Ni–F"}, {"frequency_cm-1": 516, "symmetry": "A (∥ b)", "relative_intensity": 4, "raman_active": true, "kinetic_energy": "F 90%", "motion": "stretches Cu–F"}, {"frequency_cm-1": 523, "symmetry": "B (⊥ b)", "relative_intensity": 5, "raman_active": true, "kinetic_energy": "F 87%", "motion": "stretches Cu–F"}, {"frequency_cm-1": 557, "symmetry": "B (⊥ b)", "relative_intensity": 100, "raman_active": true, "kinetic_energy": "F 84%", "motion": "stretches Cu–F"}, {"frequency_cm-1": 563, "symmetry": "A (∥ b)", "relative_intensity": 86, "raman_active": true, "kinetic_energy": "F 84%", "motion": "stretches Cu–F"}, {"frequency_cm-1": 564, "symmetry": "B (⊥ b)", "relative_intensity": 95, "raman_active": true, "kinetic_energy": "F 83%", "motion": "stretches Cu–F"}, {"frequency_cm-1": 617, "symmetry": "B (⊥ b)", "relative_intensity": 1, "raman_active": true, "kinetic_energy": "F 92%", "motion": "stretches Cu–F"}, {"frequency_cm-1": 634, "symmetry": "A (∥ b)", "relative_intensity": 0, "raman_active": true, "kinetic_energy": "F 93%", "motion": "stretches Cu–F and Ni–F"}]}, "structure": {"cell": {"a": 9.141, "b": 5.261, "c": 6.495, "beta": 90.28}, "sites": [["Cu", "4c", 0.1671, 0, 0.665], ["Ni", "2a", 0, 0.4992, 0], ["F", "2b", 0, 0.9777, 0.5], ["F", "4c", 0.0801, 0.2425, 0.8347], ["F", "4c", 0.0934, 0.7423, 0.8323], ["F", "4c", 0.1633, 0.5143, 0.1708], ["F", "4c", 0.2379, 0.2637, 0.5012]], "relaxed_in": "r²SCAN+U (U = 2.4 eV on Ni)", "starting_structure": "a calculated one, made by putting other elements into a structure from the Materials Project or the Crystallography Open Database and relaxing it with the learned potential PET-OMat"}, "ground_state": {"method": "r²SCAN+U", "program": "dft", "energy_above_hull_meV_per_atom": 58, "magnetic_order": "antiferromagnetic"}, "notes_on_the_results": {"notes": ["HSE06 gave no electronic permittivity. In HSE06 the crystal doesn't keep its magnetic order. So PBEsol stood in for HSE06, with a U of 7 eV on Cu and 6.2 eV on Ni. In our tests PBEsol+U's value was 8 to 34% above HSE06's in seven magnets, and 81% in one with a narrow gap, so it doesn't compare well with another crystal's in HSE06.", "The second strongest line, at 564 cm⁻¹, is 95% as strong as the strongest, so a small error could make them change places.", "The Born charges, as means over directions and each element's atoms, are 3.57 for Cu, 4.51 for Ni and −1.29 for F. A line's dipole needn't follow from the mean Born charges, since their principal values run from −3.39 to −0.35 for F.", "The remaining notes are on the crystal's structure and ground state.", "The crystal's relaxation began in space group P321 with 12 atoms in the primitive cell, and didn't keep that symmetry.", "The crystal has moments on Cu, which has no U, and in our tests on such compounds the gap in r²SCAN+U was typically a third of HSE06's."]}, "run_times": {"this_property": ["r²SCAN+U finite-difference Γ-point phonons with their ground state (24 atoms, 50 k-points, spin-polarised): 3.8 h on 16 vCPUs (Intel Xeon).", "r²SCAN+U single point with Berry-phase polarisation, 37 runs (24 atoms, 108 k-points, spin-polarised): 13 s to 2.9 min each on 16 vCPUs, summing to 57 min.", "HSE06 single point (24 atoms, 16 k-points, spin-polarised): 24 min on 16 vCPUs (Intel Xeon).", "PBEsol+U single point, 4 runs (24 atoms, spin-polarised): from 20 s (16 k-points, light settings) to 27 s (30 k-points) on 4 vCPUs, summing to 92 s.", "PBEsol+U single point (24 atoms, 120 k-points, spin-polarised): 22 s on 16 vCPUs (Intel Xeon).", "PBEsol+U search for the lowest filling of the orbitals, 2 runs (24 atoms, 9 k-points, spin-polarised, light settings): 18 to 81 s each on 4 vCPUs.", "PBEsol+U single point with band energies, 2 runs (24 atoms, 120 k-points, spin-polarised): 23 s (bands at 10 k-points) and 34 s (bands at 125 k-points) on 16 vCPUs.", "PBEsol+U DFPT permittivity and Born charges with their ground state (24 atoms, 72 k-points, 256-point k-mesh for the field's response in a reduced basis, spin-polarised): 9.4 min on 32 vCPUs (Intel Xeon).", "Together these used 88 vCPU-hours."]}}